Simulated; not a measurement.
{"formula": "Ag2CdSnSe2S2", "space_group": "Fmm2", "property": "Seebeck coefficient against doping and temperature", "of": {"carriers": "electrons"}, "method": {"name": "Boltzmann equation at a constant relaxation time, on r²SCAN's bands with spin–orbit coupling and without rVV10", "program": "The DFT code and BoltzTraP2 26.3.1", "known_error": "In our tests on 18 doped crystals with gaps under 1 eV in r²SCAN, it missed 76 measured coefficients by 24 μV/K in the median, and nine in ten by under 100."}, "notes": ["BoltzTraP2 interpolated the bands from 205 k-points that symmetry leaves distinct, and misses further points near the edges by about 1 meV.", "The undoped values hang on the gap, and the coefficient above all on the assumption that electrons and holes have the same relaxation time. At 300 K they hold only for a perfect crystal, since a real one's defects can outnumber so few carriers.", "Each mass is that of one parabolic band with as many electrons and the same conductivity or Seebeck coefficient. Those are of the electrons alone, and count the undoped crystal's own among them.", "The values without an axis are for grains of all orientations side by side.", "While one sign of carrier conducts, the coefficient depends on how the relaxation time changes with energy, and not on its length. The second set of values has scattering in proportion to the density of states, which in doped crystals missed measurements by more, nearly always falling short, and sometimes had the wrong sign.", "The highest power factor is sought among the dopings of 10¹⁷ to 10²¹ per cm³ that give the coefficient the carriers' own sign, and leave the Fermi level within 0.5 eV of the gap.", "Doping only moves the Fermi level in the static crystal's bands, which is crude at 10²¹ per cm³. Phonon drag and polarons are left out, and whether the crystal can be so doped or so heated isn't calculated.", "The remaining notes are on the crystal's structure and ground state.", "r²SCAN+rVV10 puts Cu's and Ag's filled d levels too high, so such a compound's gap is typically 0.6 to 1.1 eV too narrow, and can close."], "caution": "Some of these results are doubtful; see the notes after them.", "structure": {"cell": {"a": 8.147, "b": 8.372, "c": 12.096}, "sites": [["Ag", "8b", 0.25, 0.25, 0], ["Cd", "4a", 0, 0, 0.2307], ["Sn", "4a", 0, 0, 0.7364], ["Se", "8c", 0, 0.2445, 0.8604], ["S", "8d", 0.2376, 0, 0.6143]], "relaxed_in": "r²SCAN+rVV10", "starting_structure": "a calculated one from the Open Quantum Materials Database"}, "values": {"net_doping_per_cm3": [1e+18, 1e+19, 1e+20, 1e+21], "seebeck_coefficient_microvolt_per_K": {"300 K": [-195, -68, -24, null], "600 K": [-238, -129, -48, null], "900 K": [-144, -160, -74, null]}, "seebeck_coefficient_with_scattering_by_density_of_states_microvolt_per_K": {"300 K": [-138, -25, 0, null], "600 K": [-201, -63, 0, null], "900 K": [-156, -95, -4, null]}, "seebeck_coefficient_by_axis_microvolt_per_K": {"a": {"300 K": [-191, -65, -23, null], "600 K": [-197, -124, -46, null], "900 K": [-57, -139, -70, null]}, "b": {"300 K": [-196, -68, -24, null], "600 K": [-268, -130, -49, null], "900 K": [-211, -171, -76, null]}, "c": {"300 K": [-198, -70, -25, null], "600 K": [-256, -133, -50, null], "900 K": [-186, -171, -76, null]}}, "conductivity_over_relaxation_time_1e18_per_ohm_m_s": {"300 K": [0.26, 2.0, 11, null], "600 K": [0.29, 1.9, 11, null], "900 K": [0.88, 1.8, 10, null]}, "conductivity_over_relaxation_time_by_axis_1e18_per_ohm_m_s": {"a": {"300 K": [0.29, 2.1, 10, null], "600 K": [0.32, 1.9, 10, null], "900 K": [1.0, 1.9, 9.8, null]}, "b": {"300 K": [0.28, 2.2, 12, null], "600 K": [0.3, 2.0, 12, null], "900 K": [0.87, 2.0, 11, null]}, "c": {"300 K": [0.22, 1.8, 10, null], "600 K": [0.25, 1.7, 10, null], "900 K": [0.75, 1.7, 9.8, null]}}, "undoped_seebeck_coefficient_microvolt_per_K": {"300 K": -361, "600 K": -191, "900 K": -131}, "undoped_seebeck_coefficient_with_scattering_by_density_of_states_microvolt_per_K": {"300 K": -548, "600 K": -258, "900 K": -165}, "undoped_seebeck_coefficient_by_axis_microvolt_per_K": {"a": {"300 K": -153, "600 K": -68, "900 K": -30}, "b": {"300 K": -590, "600 K": -305, "900 K": -212}, "c": {"300 K": -454, "600 K": -247, "900 K": -181}}, "undoped_conductivity_over_relaxation_time_1e18_per_ohm_m_s": {"300 K": 0.0021, "600 K": 0.16, "900 K": 0.81}, "undoped_conductivity_over_relaxation_time_by_axis_1e18_per_ohm_m_s": {"a": {"300 K": 0.0028, "600 K": 0.19, "900 K": 0.97}, "b": {"300 K": 0.0019, "600 K": 0.15, "900 K": 0.78}, "c": {"300 K": 0.0016, "600 K": 0.13, "900 K": 0.69}}, "undoped_carriers_of_each_sign_per_cm3": {"300 K": 6300000000000000.0, "600 K": 6e+17, "900 K": 3.9e+18}, "fermi_level_above_the_conduction_band_bottom_eV": {"300 K": [0.02, 0.15, 0.47, null], "600 K": [-0.02, 0.13, 0.46, null], "900 K": [0.01, 0.1, 0.44, null]}, "conductivity_mass_in_electron_masses": {"300 K": [0.11, 0.14, 0.26, null], "600 K": [0.13, 0.15, 0.26, null], "900 K": [0.16, 0.17, 0.27, null]}, "seebeck_mass_in_electron_masses": {"300 K": [0.092, 0.11, 0.17, null], "600 K": [0.1, 0.12, 0.18, null], "900 K": [0.12, 0.13, 0.18, null]}, "highest_power_factor_over_relaxation_time_1e10_W_per_m_K2_s": {"300 K": 1.1, "600 K": 3.1, "900 K": 5.8}, "doping_at_that_power_factor_per_cm3": {"300 K": 3e+18, "600 K": 1e+19, "900 K": 4e+19}, "seebeck_coefficient_at_that_power_factor_microvolt_per_K": {"300 K": -133, "600 K": -123, "900 K": -105}, "gap_of_these_bands_eV": 0.34}, "ground_state": {"method": "r²SCAN+rVV10", "program": "dft", "energy_above_hull_meV_per_atom": 24, "magnetic_order": "none"}, "notes_on_the_results": {"notes": ["The undoped crystal's own electrons and holes change the coefficient by 10 μV/K or more up to 10¹⁸ per cm³ at 600 K and up to 10¹⁹ at 900 K, and the second set's often at heavier doping and lower temperature too. Those values hang on the gap, and on giving electrons and holes the same relaxation time. r²SCAN usually makes a gap too narrow. HSE06 gives these bands a gap of 0.91 eV.", "The bands have a gap of 0.34 eV, against a gap of 0.35 eV without spin–orbit coupling.", "Within 0.3 eV of their bottom, the conduction bands have minima at Γ (one valley).", "A null Seebeck coefficient at one doping is where the Fermi level would lie over 0.5 eV beyond the gap, which wasn't calculated."]}, "run_times": {"this_property": ["r²SCAN single point, 2 runs (8 atoms): 11 s (45 k-points) and 28 s (180 k-points) on 4 vCPUs (AMD EPYC).", "r²SCAN single point with band energies, 3 runs (8 atoms, 128 k-points): from 12 s (bands at 4 k-points) to 45 s (bands at 110 k-points) on 4 vCPUs (AMD EPYC), summing to 77 s.", "r²SCAN+SOC single point with band energies, 4 runs (8 atoms, 96 k-points): from 22 s (bands at 27 k-points) to 57 s (bands at 100 k-points) on 16 vCPUs (AMD EPYC), summing to 2.2 min.", "BoltzTraP2, band interpolation and Boltzmann transport (8 atoms, 10 bands, 205 irreducible k-points): 10 s on 4 vCPUs (AMD EPYC).", "BoltzTraP2, band interpolation and search for valleys (8 atoms, 10 bands, 205 irreducible k-points): 12 s on 4 vCPUs (AMD EPYC).", "Together these used 45 vCPU-minutes."]}}